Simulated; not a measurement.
{"formula": "AlP", "crystal": "AlP", "space_group": "F-43m", "property": "how much a point defect lowers the lattice thermal conductivity", "of": {"defect": "H between the atoms", "charge": -1, "unpaired_electrons": 0, "masses_amu": {"H": 1.0}, "1e20_per_cm3_as_percent_of_the_atoms": 0.2}, "series": ["Defects between the atoms in AlP, at a charge of −1, as scatterers of heat", "H between the atoms in AlP, at each charge, as a scatterer of heat", "H between the atoms in different crystals, at a charge of −1, as a scatterer of heat"], "method": {"programs": "VASP 6.6.1 for the forces, phono3py 4.13 for three-phonon scattering and the Boltzmann equation, FourPhonon 1.3 for four-phonon scattering, and our own scripts for the sum over the three lowest branches, isotope scattering (by Tamura's formula), relaxations, force constants and T-matrix", "steps": ["The defect's spin and starting structure were taken from a separate search of ours in VASP, among several structures. By that search's energies in r²SCAN, set against HSE06's band edges, this is its stable charge for Fermi levels from 1.4 to 2.28 eV above the valence-band top, in a gap of 2.28 eV.", "It was relaxed in r²SCAN in supercells of 64 and 216 sites, and from r²SCAN's structure in HSE06 and in PBEsol in 64, each at that method's own lattice constants, in a uniform background charge. Since one k-point can distort a defect in the small supercell, r²SCAN relaxed it there with 4 symmetric ones, and the force that one alone then leaves was taken out of the other two methods' relaxations. Its distances and stretching constants are given for the large supercell in r²SCAN, and for the small one in the other two.", "In each of those, force constants were calculated for the guest and its first neighbours, and for any far-moved or spin-bearing atoms and their neighbours, by moves of ±0.02 Å, with symmetry used for equivalent atoms. HSE06 and PBEsol take the change from the small supercell to the large one from r²SCAN. Further out, to about 11 Å, the change in the force constants comes from the defect's strain and the pure crystal's third-order constants.", "Each phonon's rate of scattering is the T-matrix's, which holds to all orders for one defect in an endless crystal (after Mingo and others, 2010). It's averaged over the defect's orientations, multiplied by the concentration, and added to the phonon's other rates. A rate that is given for a frequency is a weighted mean over the phonons within about 12% of it, each scaled to it as the fourth power (or within about 20% and as the square, for the pure crystal's). So near a sharp resonance it can be far from the rate at that very frequency. Mass and bonds interfere, so their separate parts don't add up to the whole. A resonance here is a frequency at which one scattering channel's phase shift rises through an odd multiple of π/2, where that channel scatters as strongly as it can. It may be sharp or very broad, and is counted only if the shift goes on by at least 0.1π before it falls back. The shifts are found with the crystal's spectrum smoothed over about 0.2% of its highest frequency, so a resonance that needs a sharper feature of that spectrum, such as a flat band's edge, isn't counted. In 200 tests on coarser grids of frequencies and wavevectors, 96% gave the same result within 3%. In the others the lowest resonance moved by up to 60%, or was found on only one grid.", "The pure crystal was relaxed in each method, at 0 K and with no thermal expansion. HSE06's was relaxed in r²SCAN with the hybrid's change in the forces and stress added, as found in a supercell of 64 atoms.", "Its harmonic force constants come from moving each atom by ±0.02 Å, in r²SCAN in a supercell of 216 atoms. HSE06's and PBEsol's are those, plus the method's own difference from r²SCAN in 64 atoms. Each supercell has one k-point, away from Γ, and a cutoff of 420 eV. The dipoles' long-range part has VASP's Born charges in PBEsol, and the electronic permittivity in r²SCAN from our DFT code. It's multiplied by 1.00 in HSE06 and 0.90 in PBEsol, as fitted to their distant force constants.", "Its third- and fourth-order constants were fitted to the forces in small, randomly shaken supercells, in r²SCAN and in PBEsol. HSE06 has no fit of its own. It takes r²SCAN's, with the third order multiplied by 1.00, the ratio of the two methods' cubic forces in one shaken supercell.", "The conductivity is the lattice's alone, with three-phonon, four-phonon and natural isotope scattering, and is a mean over directions unless one is named. Relaxation times were summed over a mesh of 29,791 wavevectors, except in the three lowest branches, which our own script summed over 6,000 distinct ones that crowd towards Γ. There the three- and four-phonon rates are interpolated, with the three-phonon ones near Γ calculated on meshes two and four times as fine. For longer waves than were calculated, both are taken to fall as the square of the frequency. What the full solution of the Boltzmann equation adds to the relaxation times' result was taken from a mesh of 9,261 wavevectors, and the tunnelling between branches was added."], "known_error": "This method missed our pass mark against measurements at 300 K. For 11 impurities that give few free carriers, r²SCAN's added thermal resistivity is typically off by a factor of 1.6, either way, where the mark was 1.5. The worst three are off by 2.5 to 3, and the conductivity itself typically by 22%. Of 21 pairs of their samples that differ clearly, 15 are in the right order. A twelfth impurity gave no result. No interstitial is in that check. It's much worse for dopants that give free carriers. For five in Si, 3C-SiC and GaN, the measured added resistivity is typically four times r²SCAN's, and can be far more, probably because the carriers' own scattering is left out. So these values aren't those of a crystal with that many free carriers. The change in the force constants is cut off beyond the nearest atoms, in every method alike. Against r²SCAN's own forces for a frozen sound wave, on ten dopants, that put the bonds' part of the scattering off by about 10% in the middle of the acoustic band, and by a typical factor of 1.5 (2.7 at worst) at the lowest frequencies tested, either way. Against published calculations of 12 defects, r²SCAN's added resistivity is within 40% for nine. For three shallow dopants it's about two to four times smaller than theirs, which we haven't explained."}, "results": {"r²SCAN": {"mean_conductivity_at_300_K_without_free_carriers_W_per_m_K": {"pure": 107, "1e17 per cm³": 107, "1e18 per cm³": 104, "1e19 per cm³": 87.1, "1e20 per cm³": 50.0, "1e21 per cm³": 18.9}, "defects_per_cm3_that_lower_it_by": {"a tenth": 3.7e+18, "half": 8.1e+19}, "with_1e20_defects_per_cm3": {"fall_at_300_K_percent": 53, "added_thermal_resistivity_at_300_K_m_K_per_kW": 11, "conductivity_at_300_K_with_part_of_the_scattering_W_per_m_K": {"the change of the bonds alone, as if the guest had no mass": 50.1}, "other_conductivities_W_per_m_K": {"at 200 K": {"pure": 195, "with_defects": 70.7}, "at 400 K": {"pure": 73.8, "with_defects": 39.5}, "at 600 K": {"pure": 44.3, "with_defects": 27.9}, "with boundaries that limit free paths to 20 nm, at 300 K": {"pure": 14.5, "with_defects": 11.0}, "with boundaries that limit free paths to 100 nm, at 300 K": {"pure": 37.5, "with_defects": 21.6}, "with boundaries that limit free paths to 1000 nm, at 300 K": {"pure": 76.3, "with_defects": 34.0}}, "below_which_half_of_the_heat_is_carried_by_relaxation_times_at_300_K": {"frequency_THz": {"pure": 3.4}, "free_path_nm": {"pure": 190}}, "mean_scattering_rates_of_phonons_at_300_K_per_ns": {"1 THz": {"by_the_defects": 0.26, "by_their_bonds_alone": 0.26, "in_the_pure_crystal": 2.7}, "1.5 THz": {"by_the_defects": 2.6, "by_their_bonds_alone": 2.6, "in_the_pure_crystal": 5.5}, "2 THz": {"by_the_defects": 61, "by_their_bonds_alone": 58, "in_the_pure_crystal": 6.9}, "3 THz": {"by_the_defects": 86, "by_their_bonds_alone": 88, "in_the_pure_crystal": 25}, "4 THz": {"by_the_defects": 90, "by_their_bonds_alone": 90, "in_the_pure_crystal": 40}, "6 THz": {"by_the_defects": 45, "by_their_bonds_alone": 45, "in_the_pure_crystal": 56}}}, "lowest_resonance": {"frequency_THz": 2.2}, "the_guest's_neighbours": [{"to": "2 Al", "distance_Å": 1.93, "stretching_constant_eV_per_Å2": 0.2}, {"to": "2 Al", "distance_Å": 2.42, "stretching_constant_eV_per_Å2": -1.0}, {"to": "1 P", "distance_Å": 2.7, "stretching_constant_eV_per_Å2": 1.8}, {"to": "4 P", "distance_Å": 2.81, "stretching_constant_eV_per_Å2": 1.3}, {"to": "1 P", "distance_Å": 2.95, "stretching_constant_eV_per_Å2": 0.7}], "principal_stiffnesses_against_moving_that_atom_alone_eV_per_Å2": {"H": [2.4, 3.2, 3.8]}}, "HSE06": {"mean_conductivity_at_300_K_without_free_carriers_W_per_m_K": {"pure": 107, "1e17 per cm³": 106, "1e18 per cm³": 102, "1e19 per cm³": 83.9, "1e20 per cm³": 46.8, "1e21 per cm³": 16.2}, "defects_per_cm3_that_lower_it_by": {"a tenth": 2.7e+18, "half": 6.9e+19}, "with_1e20_defects_per_cm3": {"fall_at_300_K_percent": 56, "added_thermal_resistivity_at_300_K_m_K_per_kW": 12, "conductivity_at_300_K_with_part_of_the_scattering_W_per_m_K": {"the change of the bonds alone, as if the guest had no mass": 46.8}, "other_conductivities_W_per_m_K": {"at 200 K": {"pure": 194, "with_defects": 64.3}, "at 400 K": {"pure": 73.2, "with_defects": 37.3}, "at 600 K": {"pure": 44.3, "with_defects": 26.6}, "with boundaries that limit free paths to 20 nm, at 300 K": {"pure": 14.3, "with_defects": 11.0}, "with boundaries that limit free paths to 100 nm, at 300 K": {"pure": 36.7, "with_defects": 21.8}, "with boundaries that limit free paths to 1000 nm, at 300 K": {"pure": 75.0, "with_defects": 33.1}}, "below_which_half_of_the_heat_is_carried_by_relaxation_times_at_300_K": {"frequency_THz": {"pure": 3.2}, "free_path_nm": {"pure": 220}}, "mean_scattering_rates_of_phonons_at_300_K_per_ns": {"1 THz": {"by_the_defects": 0.74, "by_their_bonds_alone": 0.74, "in_the_pure_crystal": 2.7}, "1.5 THz": {"by_the_defects": 160, "by_their_bonds_alone": 160, "in_the_pure_crystal": 5.5}, "2 THz": {"by_the_defects": 260, "by_their_bonds_alone": 250, "in_the_pure_crystal": 6.8}, "3 THz": {"by_the_defects": 45, "by_their_bonds_alone": 45, "in_the_pure_crystal": 24}, "4 THz": {"by_the_defects": 83, "by_their_bonds_alone": 84, "in_the_pure_crystal": 42}, "6 THz": {"by_the_defects": 42, "by_their_bonds_alone": 42, "in_the_pure_crystal": 55}}}, "lowest_resonance": {"frequency_THz": 1.6}, "the_guest's_neighbours": [{"to": "2 Al", "distance_Å": 1.95, "stretching_constant_eV_per_Å2": 0.0}, {"to": "2 Al", "distance_Å": 2.4, "stretching_constant_eV_per_Å2": -0.9}, {"to": "1 P", "distance_Å": 2.71, "stretching_constant_eV_per_Å2": 1.7}, {"to": "4 P", "distance_Å": 2.8, "stretching_constant_eV_per_Å2": 1.2}, {"to": "1 P", "distance_Å": 2.92, "stretching_constant_eV_per_Å2": 0.8}], "principal_stiffnesses_against_moving_that_atom_alone_eV_per_Å2": {"H": [2.4, 3.1, 3.4]}}, "PBEsol": {"mean_conductivity_at_300_K_without_free_carriers_W_per_m_K": {"pure": 84.3, "1e17 per cm³": 83.5, "1e18 per cm³": 80.1, "1e19 per cm³": 68.9, "1e20 per cm³": 38.2, "1e21 per cm³": 10.1}, "defects_per_cm3_that_lower_it_by": {"a tenth": 3.3e+18, "half": 7.9e+19}, "with_1e20_defects_per_cm3": {"fall_at_300_K_percent": 55, "added_thermal_resistivity_at_300_K_m_K_per_kW": 14, "conductivity_at_300_K_with_part_of_the_scattering_W_per_m_K": {"the change of the bonds alone, as if the guest had no mass": 38.2}, "other_conductivities_W_per_m_K": {"at 200 K": {"pure": 153, "with_defects": 49.7}, "at 400 K": {"pure": 57.6, "with_defects": 30.8}, "at 600 K": {"pure": 34.6, "with_defects": 21.9}, "with boundaries that limit free paths to 20 nm, at 300 K": {"pure": 12.0, "with_defects": 9.77}, "with boundaries that limit free paths to 100 nm, at 300 K": {"pure": 28.6, "with_defects": 19.5}, "with boundaries that limit free paths to 1000 nm, at 300 K": {"pure": 57.2, "with_defects": 30.2}}, "below_which_half_of_the_heat_is_carried_by_relaxation_times_at_300_K": {"frequency_THz": {"pure": 2.6}, "free_path_nm": {"pure": 310}}, "mean_scattering_rates_of_phonons_at_300_K_per_ns": {"1 THz": {"by_the_defects": 120, "by_their_bonds_alone": 120, "in_the_pure_crystal": 3.0}, "1.5 THz": {"by_the_defects": 28, "by_their_bonds_alone": 29, "in_the_pure_crystal": 6.0}, "2 THz": {"by_the_defects": 17, "by_their_bonds_alone": 17, "in_the_pure_crystal": 7.8}, "3 THz": {"by_the_defects": 43, "by_their_bonds_alone": 43, "in_the_pure_crystal": 37}, "4 THz": {"by_the_defects": 77, "by_their_bonds_alone": 77, "in_the_pure_crystal": 71}, "6 THz": {"by_the_defects": 32, "by_their_bonds_alone": 31, "in_the_pure_crystal": 87}}}, "lowest_resonance": {"frequency_THz": 0.71}, "the_guest's_neighbours": [{"to": "2 Al", "distance_Å": 2.01, "stretching_constant_eV_per_Å2": -0.1}, {"to": "2 Al", "distance_Å": 2.34, "stretching_constant_eV_per_Å2": -0.9}, {"to": "1 P", "distance_Å": 2.75, "stretching_constant_eV_per_Å2": 1.4}, {"to": "4 P", "distance_Å": 2.81, "stretching_constant_eV_per_Å2": 1.1}, {"to": "1 P", "distance_Å": 2.88, "stretching_constant_eV_per_Å2": 0.8}], "principal_stiffnesses_against_moving_that_atom_alone_eV_per_Å2": {"H": [2.1, 2.5, 2.8]}}}, "agreement": "At 300 K, 1e20 of these defects per cm³ lower the mean conductivity by 53% in r²SCAN, 56% in HSE06 and 55% in PBEsol. So the methods roughly agree on the added resistivity, whose largest value is 1.33 times the smallest. The lowest resonance is at 2.2 THz in r²SCAN, 1.6 THz in HSE06 and 0.71 THz in PBEsol.", "structure": {"host": {"cell_in_Å": {"r²SCAN": {"a": 5.473}, "HSE06": {"a": 5.47}, "PBEsol": {"a": 5.471}}, "sites_in_r²SCAN": [["Al", "4a", 0.0, 0.0, 0.0], ["P", "4c", 0.25, 0.25, 0.25]], "starting_structure": "a measured one from the Crystallography Open Database"}, "the_guest's_place_in_r²SCAN_as_fractions_of_the_cell": [0.251, 0.286, 0.749], "nearby_atoms_in_r²SCAN_in_Å_from_the_guest_with_x_along_a_and_y_in_the_plane_of_a_and_b": [["H", 0.0, 0.0, 0.0], ["Al", 1.16, 1.01, 1.16], ["Al", -1.16, 1.01, -1.16], ["Al", 1.33, -1.51, -1.33], ["Al", -1.34, -1.51, 1.34], ["P", -0.01, 2.7, 0.01], ["P", -0.03, -0.21, 2.8], ["P", -2.8, -0.21, 0.03], ["P", 2.8, -0.21, -0.02], ["P", 0.02, -0.21, -2.8], ["P", 0.0, -2.95, 0.0]]}, "notes": {"on all the methods": ["These values are for this defect alone, spread at random, with no clusters or precipitates. The higher concentrations may be far more than the crystal can dissolve.", "A charged defect comes with free carriers or with other defects that balance its charge, and their own scattering is left out, as is any heat that carriers conduct. For a shallow dopant, the free carriers can scatter more than the dopant does.", "The charge's pull on the ions is included only within the supercell. In 16 tests in r²SCAN, carrying it on to 11 Å by Coulomb's law typically raised the added resistivity by about 10% (from −4 to +21%), so it's probably a little low here, unless other charges screen that pull. The rates at the lowest frequencies typically rose by half, and at most nearly threefold, while some others fell. In 56 more tests it moved the lowest resonance by over 10% in about a tenth, and at most by a factor of two.", "Spin–orbit coupling is left out.", "In r²SCAN, the added resistivity at 1e20 per cm³ changes by 0.14% without the finest mesh of wavevectors, by relaxation times.", "The pure crystal's own force constants and scattering rates were calculated once beforehand, in 86 core-hours, which the runs below leave out.", "VASP prints its BRMIX warning once in a charged cell's first, rough run, since that starts from neutral atoms' density. That one is harmless."], "on HSE06": ["An atom beside the defect is held so loosely that it would move by 0.20 Å (root mean square) along its softest direction at 300 K, against 0.08 Å in the pure crystal. Harmonic force constants describe that poorly, so these values are rough.", "Left free, it lost some of the symmetry of r²SCAN's structure in the small supercell, but gained under 1 meV by that. The single k-point lacks that symmetry too and is the likely cause, so it was relaxed again with the symmetry held, and that is the structure used."], "on PBEsol": ["An atom beside the defect is held so loosely that it would move by 0.36 Å (root mean square) along its softest direction at 300 K, against 0.09 Å in the pure crystal. Harmonic force constants describe that poorly, so these values are rough.", "Left free, it lost some of the symmetry of r²SCAN's structure in the small supercell, but gained only 15 meV by that. The single k-point lacks that symmetry too and is the likely cause, so it was relaxed again with the symmetry held, and that is the structure used."]}, "run_times": ["r²SCAN relaxation in VASP, 2 runs (65 to 217 atoms): 525 to 984 s each on 32 vCPUs (AMD EPYC, Intel Xeon).", "r²SCAN relaxation in VASP (65 atoms): 45 s on 16 vCPUs (AMD EPYC).", "r²SCAN force constants in VASP (65 atoms): 850 s on 16 vCPUs (Intel Xeon).", "the change in the force constants, and the supercell's stability, 4 runs: 1 to 2 s each on 4 vCPUs (AMD EPYC, Intel Xeon).", "r²SCAN force constants in VASP, 6 runs (217 atoms): 786 to 2,157 s each on 32 vCPUs (AMD EPYC, Intel Xeon).", "the T-matrix, and the Boltzmann equation in phono3py, 3 runs: 255 to 318 s each on 16 vCPUs (AMD EPYC, Intel Xeon).", "the scattering's phase shifts, for any resonances, 3 runs: 63 to 95 s each on 16 vCPUs (AMD EPYC).", "HSE06 relaxation in VASP, 2 runs (65 atoms): 256 to 343 s each on 16 vCPUs (AMD EPYC, Intel Xeon).", "HSE06 force constants in VASP, 2 runs (65 atoms): 1,179 to 1,594 s each on 16 vCPUs (AMD EPYC).", "PBEsol relaxation in VASP, 3 runs (65 atoms): 52 to 200 s each on 16 vCPUs (AMD EPYC, Intel Xeon).", "PBEsol force constants in VASP (65 atoms): 680 s on 16 vCPUs (AMD EPYC)."]}